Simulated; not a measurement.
{"formula": "Sr2LaIr", "space_group": "Amm2", "property": "relaxed structure and formation energy", "method": {"name": "r²SCAN+rVV10", "program": "our DFT code", "known_error": "On layered crystals in our tests, it missed measured formation enthalpies by 0.08 eV per atom and volumes by 1.9% on average. Its competing phases and elements may have used any of our builds. Put on one zero, their energies agreed within 0.13 meV per atom in nine of ten, but about one magnetic run in fifty ended in another state."}, "notes": ["A learned potential took the relaxation's first steps, and DFT finished it. No distortion of lower symmetry was looked for, except any that an order of spins or orbitals brings, so the crystal may be unstable against one.", "The values with spin–orbit coupling rest on a further run, with no atom moved. All the others leave it out. In our tests on six compounds, our DFT code and VASP differed by 0.01 eV per atom on average in the coupling's effect on the formation energy.", "The hull is built from a list of measured and predicted phases of these elements, in the same method. Most of those were relaxed by a learned potential and then loosely by DFT, which in a few left the potential's cell as it was.", "In our tests the cohesive energies of 22 transition metals missed by 0.4 eV per atom on average, and a compound carries its elements' errors in proportion.", "The states at the Fermi level are averaged over about 0.1 eV.", "A label such as Sr1 counts that element's sites, in the structure's order.", "Our list of phases has no other structure of this formula, so none was compared."], "caution": "Some of these results are doubtful; see the notes after them.", "structure": {"cell": {"a": 3.905, "b": 4.282, "c": 17.854}, "sites": [["Sr", "2a", 0, 0, 0], ["Sr", "2b", 0.5, 0, 0.3171], ["La", "2a", 0, 0, 0.6649], ["Ir", "2b", 0.5, 0, 0.1436]], "relaxed_in": "r²SCAN+rVV10", "before_relaxation": {"source": "a calculated one from the Alexandria database", "space_group": "Amm2", "cell": {"a": 3.943, "b": 4.299, "c": 17.87}, "sites": [["Sr", "2a", 0, 0, 0], ["Sr", "2b", 0.5, 0, 0.3182], ["La", "2a", 0, 0, 0.6672], ["Ir", "2b", 0.5, 0, 0.1436]]}}, "values": {"formation_energy_eV_per_atom": -0.289, "energy_above_hull_meV_per_atom": 85, "cohesive_energy_eV_per_atom": 4.22, "band_gap_eV": 0.0, "states_at_fermi_level_per_eV_per_atom": 0.51, "unenhanced_sommerfeld_coefficient_mJ_per_K2_per_mol_of_atoms": 1.2, "density_g_per_cm3": 5.63, "volume_Å3_per_atom": 37.32, "magnetic_order": "none", "formation_energy_with_spin_orbit_eV_per_atom": -0.262, "band_gap_with_spin_orbit_eV": 0.0, "states_at_fermi_level_with_spin_orbit_per_eV_per_atom": 0.52, "dimensions_of_bonding": 2, "is_polar": true, "nearest_neighbours_Å": {"La–Ir": 2.92, "Sr–Ir": 3.1}, "neighbours": {"Sr1": "2 Ir at 3.22 Å (75° apart), 2 La at 3.64 Å and 2 Sr at 3.91 Å", "Sr2": "1 Ir at 3.10 Å, 2 Sr at 3.91 Å and 4 La at 3.97 Å", "La": "4 Ir at 2.92 Å, 6 Sr (2 at 3.64 and 4 at 3.97 Å) and 2 La at 3.91 Å", "Ir": "4 La at 2.92 Å and 3 Sr (1 at 3.10 and 2 at 3.22 Å)"}, "shortest_distances_of_other_pairs_Å": {"Ir–Ir": 3.91}, "lowest_mixture_of_other_formulas": [{"formula": "LaIr", "space_group": "P6_3/mmc", "share_of_atoms": 0.5, "formation_energy_eV_per_atom": -0.748, "structure_is_from": "Alexandria"}, {"formula": "Sr", "share_of_atoms": 0.5}], "energy_above_that_mixture_meV_per_atom": 85}, "notes_on_the_results": {"notes": ["The strongest bonds, judged by their lengths, form layers, and the shortest contact between those is Sr–Sr at 4.37 Å.", "The formation energy is relative to fcc Sr (ferromagnetic in r²SCAN+rVV10, unlike the real metal; the moments lower that metal by about 8 meV per Sr atom), double hcp La and fcc Ir.", "No lower state came from starting with parallel spins.", "The Sr–Sr contact of 4.37 Å isn't counted as a bond, but is at most 5% longer than the bonds in Sr metal, so the crystal's bonding may well be three-dimensional after all."]}, "run_times": {"relaxation_and_ground_state": ["The learned potential PET-MAD, first guess at the structure, which DFT may not use (4 atoms): 11 s on 4 vCPUs (AMD EPYC).", "Our DFT code, r²SCAN+rVV10 single point, 4 runs (4 atoms): from 9 s (192 k-points, light settings) to 25 s (192 k-points, spin-polarised, light settings) on 4 vCPUs (AMD EPYC), summing to 76 s.", "Our DFT code, r²SCAN+rVV10 relaxation (4 atoms, 270 k-points, 5 steps): 22 s on 4 vCPUs (AMD EPYC).", "Our DFT code, r²SCAN+rVV10 relaxation (4 atoms, 1,512 k-points, 4 steps): 27 s on 16 vCPUs (AMD EPYC).", "Our DFT code, r²SCAN+rVV10 single point with band energies (4 atoms, 270 k-points, bands at 262 k-points): 10 s on 16 vCPUs (AMD EPYC).", "Our DFT code, r²SCAN+rVV10 single point with density of states (4 atoms, 1,280 k-points): 17 s on 16 vCPUs (AMD EPYC).", "Our DFT code, r²SCAN+rVV10+SOC single point with density of states (4 atoms, 1,280 k-points): 45 s on 16 vCPUs (AMD EPYC).", "Together these used 34 vCPU-minutes."]}}